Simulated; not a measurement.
{"formula": "LaAu2Ga2Sn", "space_group": "P-3m1", "property": "orbital make-up of the electronic states", "method": {"name": "r²SCAN, with Löwdin's projections of the states", "program": "our DFT code", "known_error": "In our tests on 61 crystals, our DFT code and VASP agreed within 0.05 eV on a centre and 1 point on a share nine times in ten, but another choice of orbitals often changes a share by 10 to 60% of itself, and typically moves a centre by 0.1 eV, or by 0.3 for an early metal's d and 0.7 for a metal's p."}, "notes": ["Our DFT code projects the states on free atoms' orbitals, made orthogonal by Löwdin's method, and our own script averages over energy, so counts and shares are approximate.", "A shell's centre is the mean energy of the middle 80% of its filled states, over all its element's atoms, and its marks are the means around their 10% and 90% points. Its count includes its share of the bonds, so a formally empty shell has one too.", "Energies are from the Fermi level, and states are counted down to −12 eV, or −17 for La 5d, Ga 4s, Ga 4p, Sn 5s and Sn 5p. A shell may have gaps between its marks, so its centre is a mean and needn't be a level. Weight in a distant band can pull a mark far out, and the centre too.", "Densities of states are of both spins, and are converged to about 5%, except beside narrow peaks and in dips. Those at the Fermi level are averaged over about 0.1 eV, so beside a steep edge they take in its tail.", "The rest of the states lies in shells that aren't named, such as most elements' outer s, or in no orbital, as between the atoms. Most metals' empty p shells aren't projected on, so their neighbours' counts and shares take in part of that weight.", "The d shell of La is wide enough to take in part of the neighbours' states, so its weight in the filled states and at the Fermi level can be too high.", "The f shell of La is empty in the free atom, so its count is mixed in from other states, and its weight in the filled states and at the Fermi level depends much on the projection.", "These states are calculated without spin–orbit coupling, which would split Au 5d and Sn 5p.", "The remaining notes are on the crystal's structure and ground state.", "r²SCAN puts grey tin, the reference for Sn, about 0.1 eV per atom too far below white tin, the metal (against the real difference in Mehl et al., arXiv:2010.07168). So a metal's formation energy can be about 0.1 eV too high for each Sn atom, as our fit to measured intermetallics also finds, with a wide scatter. That changes its energy above the hull only where elemental Sn is a competing phase."], "structure": {"cell": {"a": 4.537, "c": 7.312}, "sites": [["La", "1a", 0, 0, 0], ["Au", "2d", "1/3", "2/3", 0.2901], ["Ga", "2d", "1/3", "2/3", 0.748], ["Sn", "1b", 0, 0, 0.5]], "relaxed_in": "r²SCAN", "starting_structure": "a calculated one from the Alexandria database"}, "values": {"filled_shells": {"La 5d": {"electrons_per_atom": 2.3, "centre_eV": -2.69, "lower_mark_eV": -7.0, "upper_mark_eV": -0.4}, "La 4f": {"electrons_per_atom": 0.2, "centre_eV": -1.8, "lower_mark_eV": -5.4, "upper_mark_eV": -0.2}, "Au 5d": {"electrons_per_atom": 9.6, "centre_eV": -5.11, "lower_mark_eV": -6.3, "upper_mark_eV": -3.8}, "Ga 4s": {"electrons_per_atom": 1.3, "centre_eV": -6.33, "lower_mark_eV": -9.0, "upper_mark_eV": -1.9}, "Ga 4p": {"electrons_per_atom": 2.1, "centre_eV": -3.31, "lower_mark_eV": -7.5, "upper_mark_eV": -0.6}, "Sn 5s": {"electrons_per_atom": 1.5, "centre_eV": -7.13, "lower_mark_eV": -10.1, "upper_mark_eV": -2.0}, "Sn 5p": {"electrons_per_atom": 2.6, "centre_eV": -3.62, "lower_mark_eV": -7.9, "upper_mark_eV": -0.7}}, "states_at_the_fermi_level_per_eV_per_atom": 0.38, "mean_states_per_eV_per_atom_in_ranges_from_the_fermi_level": {"−1.5 to 0 eV": 0.44, "−0.3 to 0 eV": 0.34, "0 to 0.3 eV": 0.49, "0 to 1.5 eV": 0.45}, "shares_at_the_fermi_level_percent": {"Ga 4p": 32, "La 5d": 26, "Sn 5p": 12, "Au 5d": 8, "Sn 5s": 5, "La 4f": 5, "Ga 4s": 4, "the rest": 8}, "states_at_the_fermi_level_per_eV_per_atom_of_its_element": {"La 5d": 0.58, "La 4f": 0.11, "Au 5d": 0.088, "Ga 4s": 0.046, "Ga 4p": 0.37, "Sn 5s": 0.12, "Sn 5p": 0.27}}, "ground_state": {"method": "r²SCAN", "program": "our DFT code", "energy_above_hull_meV_per_atom": 116, "magnetic_order": "none"}, "notes_on_the_results": {"notes": ["Within 1.5 eV of the Fermi level the density of states, per eV and atom and averaged over about 0.1 eV, is highest (0.64) at the upper end of that range. Within 1.5 eV of the Fermi level it is lowest (0.30) at +0.95 eV."]}, "run_times": {"this_property": ["Our DFT code, r²SCAN single point with density of states (6 atoms, 405 k-points, 2,601-point k-mesh for the density of states): 13 s on 16 vCPUs (AMD EPYC)."]}}